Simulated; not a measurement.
{"formula": "Zn2Si2SbAs3", "space_group": "C2", "property": "Raman spectrum", "method": {"name": "harmonic modes at Γ, from force constants, Born charges and Raman tensors by perturbation theory in r²SCAN, with Placzek's formula for a powder's areas at 532 nm and 300 K, off resonance", "program": "The DFT code, with our own scripts for the modes, their symmetries and their areas", "known_error": "In our tests on 40 insulators, half of 110 measured Raman lines were met within 1.4%, and nine in ten within 7%; the line of largest area was the one that is measured strongest in 8 of 10 crystals (whose spectra we took from memory), and no efficiency was set against a measured one."}, "notes": ["Strongest means of largest area. Widths aren't calculated, and a narrow line may stand taller.", "Only a few kinds of bond are examined in naming a mode's motion, so it may also stretch others.", "The values leave out spin–orbit coupling."], "caution": "Some of these results are doubtful; see the notes after them.", "values": {"lines_allowed_by_symmetry": 21, "strongest_line_cm-1": 199, "strongest_line_percent_of_area": 21, "strongest_line_efficiency_1e-9_per_cm_per_sr": 2400, "total_efficiency_1e-9_per_cm_per_sr": 12000, "lines": [{"frequency_cm-1": 74, "symmetry": "A", "area_percent_of_strongest": 22, "kinetic_energy_and_motion": "Zn 47%, As 32%, Sb 18%"}, {"frequency_cm-1": 75, "symmetry": "B", "area_percent_of_strongest": 2, "kinetic_energy_and_motion": "Zn 44%, As 31%, Sb 20%"}, {"frequency_cm-1": 104, "symmetry": "B", "area_percent_of_strongest": 31, "kinetic_energy_and_motion": "Zn 36%, Sb 33%, As 21%"}, {"frequency_cm-1": 106, "symmetry": "A", "area_percent_of_strongest": 44, "kinetic_energy_and_motion": "Zn 55%, As 26%"}, {"frequency_cm-1": 118, "symmetry": "B", "area_percent_of_strongest": 39, "kinetic_energy_and_motion": "As 44%, Sb 24%, Zn 17%"}, {"frequency_cm-1": 127, "symmetry": "A", "area_percent_of_strongest": 55, "kinetic_energy_and_motion": "As 66%, Zn 17%, Si 16%"}, {"frequency_cm-1": 183, "symmetry": "A", "area_percent_of_strongest": 20, "kinetic_energy_and_motion": "As 43%, Sb 33%, Zn 24%"}, {"frequency_cm-1": 184, "symmetry": "B", "area_percent_of_strongest": "<1", "kinetic_energy_and_motion": "As 60%, Sb 30%"}, {"frequency_cm-1": 191, "symmetry": "B", "area_percent_of_strongest": 12, "kinetic_energy_and_motion": "Zn 60%, As 31%; stretches Zn–As"}, {"frequency_cm-1": 199, "symmetry": "A", "area_percent_of_strongest": 100, "kinetic_energy_and_motion": "Zn 49%, As 45%"}, {"frequency_cm-1": 207, "symmetry": "B", "area_percent_of_strongest": 11, "kinetic_energy_and_motion": "As 71%, Sb 18%"}, {"frequency_cm-1": 218, "symmetry": "B", "area_percent_of_strongest": 4, "kinetic_energy_and_motion": "As 48%, Zn 37%; stretches Zn–As"}, {"frequency_cm-1": 219, "symmetry": "A", "area_percent_of_strongest": 4, "kinetic_energy_and_motion": "As 57%, Zn 42%; stretches Zn–As"}, {"frequency_cm-1": 228, "symmetry": "A", "area_percent_of_strongest": 32, "kinetic_energy_and_motion": "As 54%, Zn 40%; stretches Zn–As"}, {"frequency_cm-1": 237, "symmetry": "B", "area_percent_of_strongest": 4, "kinetic_energy_and_motion": "As 61%, Zn 38%; stretches Zn–As"}, {"frequency_cm-1": 358, "symmetry": "B", "area_percent_of_strongest": 17, "kinetic_energy_and_motion": "Si 83%; stretches Si–As"}, {"frequency_cm-1": 359, "symmetry": "A", "area_percent_of_strongest": 22, "kinetic_energy_and_motion": "Si 83%; stretches Si–As"}, {"frequency_cm-1": 363, "symmetry": "B", "area_percent_of_strongest": 36, "kinetic_energy_and_motion": "Si 78%, As 21%; stretches Si–As"}, {"frequency_cm-1": 377, "symmetry": "A", "area_percent_of_strongest": 12, "kinetic_energy_and_motion": "Si 88%; stretches Si–As"}, {"frequency_cm-1": 383, "symmetry": "B", "area_percent_of_strongest": 9, "kinetic_energy_and_motion": "Si 80%, As 18%; stretches Si–As"}, {"frequency_cm-1": 383, "symmetry": "A", "area_percent_of_strongest": 6, "kinetic_energy_and_motion": "Si 86%; stretches Si–As"}], "optical_modes_by_where_symmetry_allows_them": {"Raman and infrared": "10A + 11B"}, "mean_electronic_permittivity": 12.06}, "structure": {"cell": {"a": 12.498, "b": 5.71, "c": 5.738, "beta": 116.67}, "sites": [["Zn", "4c", 0.1306, 0, 0.8673], ["Si", "4c", 0.1291, 0.5255, 0.3906], ["Sb", "2a", 0, 0.2702, 0], ["As", "2b", 0, 0.755, 0.5], ["As", "4c", 0.2499, 0.2658, 0.7359]], "relaxed_in": "r²SCAN", "starting_structure": "a calculated one, made by putting other elements into a structure from the Materials Project or the Crystallography Open Database and relaxing it with the learned potential PET-OMat"}, "ground_state": {"method": "r²SCAN", "program": "dft", "energy_above_hull_meV_per_atom": 32, "magnetic_order": "none"}, "notes_on_the_results": {"notes": ["In the vibration at 199 cm⁻¹, with the largest move of an atom taken as 0.1 Å, the first-order changes of length include +0.02 to +0.05 Å for Si–As (2.37 to 2.39 Å long), −0.12 to −0.04 Å for Zn–As (2.44 to 2.48 Å long, and changing most at 2.44), +0.02 Å for Si–Sb (2.55 Å long) and +0.10 Å for Zn–Sb (2.60 Å long).", "For the three strongest lines, the sites with at least 15% of the kinetic energy are: Zn (49%), As1 (23%) and As2 (22%) in the A line at 199 cm⁻¹; As2 (64%), Zn (17%) and Si (16%) in the A line at 127 cm⁻¹; Zn (55%) in the A line at 106 cm⁻¹. An element's sites are numbered in the structure's order.", "With a least direct gap of only 1.03 eV in r²SCAN, the Raman strengths are rough, and in our test a gap of 1.2 eV gave ZnO the wrong strongest line. They grow fast as a gap narrows, so any error in the gap shows in them, and a laser of 2.33 eV that is near the real gap, or above it, gives other strengths, by resonance.", "Polar modes are given at their transverse frequencies, with only the Raman area that is scattered within about 15 cm⁻¹ of those. Their longitudinal and oblique waves scatter at other frequencies, up to 392 cm⁻¹, and are left out of the lines, the total and the shares.", "A separate calculation of its harmonic spectrum, by frozen waves, found no imaginary mode at its own wavevectors.", "The remaining notes are on the crystal's structure and ground state.", "Without spin–orbit coupling, a narrow gap in r²SCAN of a compound of Sb, Te, Hg or Tl can be too wide as well as too narrow."]}, "run_times": {"this_property": ["r²SCAN DFPT Γ-point phonons, permittivity and Born charges with their ground state (8 atoms, 128 k-points, 432-point k-mesh for the density and further k-points of its own for the field's response): 4.8 min on 16 vCPUs (AMD EPYC).", "r²SCAN DFPT Raman tensors and χ⁽²⁾ with their ground state (8 atoms, 4×4×4 k-mesh, 10×10×10 k-mesh for the density and further k-points of its own for the field's response): 15 min on 16 vCPUs (AMD EPYC).", "Together these used 5.2 vCPU-hours."]}}